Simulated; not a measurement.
{"formula": "Ba2ZrS4", "space_group": "I4/mmm", "property": "quasiparticle band gap", "method": {"name": "G₀W₀ from r²SCAN, without phonons or spin–orbit coupling, but for the values that name the coupling", "program": "dft", "known_error": "In our tests on nine chalcogenides, nitrides and silicides of early transition metals, G₀W₀ from r²SCAN missed the measured gap by 0.15 eV on average, and was usually too wide."}, "notes": ["For the gap with spin–orbit coupling, each band edge is moved as the coupling moves it in r²SCAN.", "The DFT code gives the quasiparticle levels, and our own scripts extrapolate them in plane waves and k-points and interpolate them onto a denser mesh of k-points.", "Coordinates of k are in the reciprocal axes of the conventional cell."], "structure": {"cell": {"a": 4.959, "c": 15.761}, "sites": [["Ba", "4e", 0, 0, 0.3582], ["Zr", "2a", 0, 0, 0], ["S", "4c", 0, 0.5, 0], ["S", "4e", 0, 0, 0.1636]], "relaxed_in": "r²SCAN+rVV10", "starting_structure": "a calculated one from the Materials Project"}, "values": {"band_gap_eV": 1.77, "gap_type": "indirect", "valence_top_at": "zone-boundary point k = (0.5, 0.5, 0)", "conduction_bottom_at": "Γ", "least_direct_gap_eV": 1.97, "least_direct_gap_at": "Γ", "numerical_error_eV": 0.07, "quasiparticle_weight_at_valence_top": 0.74, "quasiparticle_weight_at_conduction_bottom": 0.77, "gap_between_the_same_states_in_r²SCAN_eV": 0.9, "gap_between_the_same_states_with_bare_exchange_eV": 7.9, "band_gap_with_spin_orbit_eV": 1.77, "least_direct_gap_with_spin_orbit_eV": 1.93}, "ground_state": {"method": "r²SCAN+rVV10", "program": "dft", "energy_above_hull_meV_per_atom": 0, "band_gap_eV": 0.89, "magnetic_order": "none"}, "notes_on_the_results": {"notes": ["G₀W₀ starts from r²SCAN without rVV10, whose gap on this structure is 0.90 eV.", "On 75 k-points, with the screening and the empty bands cut off at 100 eV, G₀W₀'s gap is an unconverged 1.72 eV. Extrapolating the mesh, from 32 and 75 points, changes that by +0.03 eV. Extrapolating the basis, by runs with harder PAW files and cutoffs of up to 260 eV on a coarser mesh, and by a remainder that is fitted to higher cutoffs in small cells, changes it by +0.03 eV. An edge lies between the mesh's points, where the correction is interpolated. The numerical error is about ±0.07 eV, mostly from the basis.", "Spin–orbit coupling changes r²SCAN's gap by under 0.02 eV."]}, "run_times": {"this_property": ["G₀W₀@r²SCAN quasiparticle energies with their ground state, 4 runs (7 atoms): from 17 s (16 k-points, 468 bands, 100 eV screening cutoff) to 79 s (16 k-points, 961 bands, 165 eV screening cutoff) on 4 vCPUs (AMD EPYC), summing to 2.4 min.", "G₀W₀@r²SCAN quasiparticle energies with their ground state, 2 runs (7 atoms): 18 s (75 k-points, 468 bands, 100 eV screening cutoff) and 72 s (16 k-points, 1,873 bands, 260 eV screening cutoff) on 16 vCPUs (AMD EPYC).", "r²SCAN+rVV10 single point with band energies (7 atoms, 147 k-points, bands at 13 k-points): 7 s on 4 vCPUs (AMD EPYC).", "r²SCAN single point, 2 runs (7 atoms): 6 s (75 k-points) and 11 s (243 k-points) on 4 vCPUs (AMD EPYC).", "r²SCAN single point with band energies, 2 runs (7 atoms, 147 k-points): 9 s (bands at 7 k-points) and 12 s (bands at 66 k-points) on 4 vCPUs (AMD EPYC).", "r²SCAN+SOC single point with band energies (7 atoms, 72 k-points, with a search for the band edges over many further k-points): 9 s on 16 vCPUs (AMD EPYC).", "Together these used 39 vCPU-minutes."]}}